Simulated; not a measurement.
{"formula": "V6Mo5Sn", "space_group": "Immm", "property": "Mössbauer parameters", "of": {"nucleus": "119Sn"}, "method": {"name": "r²SCAN", "program": "dft", "known_error": "In our tests its isomer shifts missed 27 measured ones by 0.12 mm/s on average, and its splittings were typically a quarter off, and too large for tin(II)."}, "notes": ["The parameters are for atoms at rest. Velocities are for the γ ray of 23.87 keV. The splitting has the sign of eQVzz, for the excited level's tabulated quadrupole moment Q of −132 mb (Stone, IAEA, INDC(NDS)-0833, 2021).", "The isomer shift is against CaSnO₃ or SnO₂, from the density at the nucleus by a straight line that is fitted to the measured shifts of 27 sites. How well it ranks similar crystals hasn't been tested.", "Spin–orbit coupling is left out, which can move the gradients at and beside Sn. In our tests it moved some heavy elements' by next to nothing, and Bi's in Bi₂Se₃ by over half."], "structure": {"cell": {"a": 4.353, "b": 6.198, "c": 13.088}, "sites": [["V", "4g", 0, 0.2295, 0], ["V", "8l", 0, 0.257, 0.3279], ["Mo", "2b", 0, 0.5, 0.5], ["Mo", "4i", 0, 0, 0.169], ["Mo", "4j", 0.5, 0, 0.3387], ["Sn", "2c", 0.5, 0.5, 0]], "relaxed_in": "r²SCAN", "starting_structure": "a guess, made by putting other elements into another crystal's structure, and relaxing or resizing it with learned potentials"}, "values": {"sites": {"Sn": {"isomer_shift_mm_per_s": 1.37, "quadrupole_splitting_mm_per_s": -0.24, "Vzz_1e21_V_per_m2": 2.92, "asymmetry": 0.15, "Vzz_axis": "along b"}}}, "ground_state": {"method": "r²SCAN", "program": "dft", "energy_above_hull_meV_per_atom": 26, "magnetic_order": "none"}, "notes_on_the_results": {"notes": ["By Löwdin's projections, Sn's valence shell holds 1.29 s and 3.23 p electrons, of which the p orbital along the axis of Vzz holds 1.05 electrons, and the two across it 1.09 each on average. These counts move charge from anions to cations, so they compare only between sites with like neighbours, and to about 0.03 electron. In our tests an imbalance of under 0.2 electron followed the gradient poorly. In a few test crystals an s electron was worth about +3.6 mm/s of shift, and a p electron −0.4."]}, "run_times": {"this_property": ["r²SCAN single point with electric field gradients (12 atoms, 1,125 k-points): 20 s on 16 vCPUs (AMD EPYC).", "r²SCAN single point with electric field gradients (12 atoms, 480 k-points): 34 s on 4 vCPUs (AMD EPYC).", "r²SCAN single point (12 atoms, 480 k-points): 46 s on 4 vCPUs (AMD EPYC).", "Together these used 11 vCPU-minutes."]}}